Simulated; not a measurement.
{"formula": "ErSCl", "space_group": "Pmmn", "property": "Seebeck coefficient against doping and temperature", "of": {"carriers": "holes"}, "method": {"name": "Boltzmann equation at a constant relaxation time, on r²SCAN's bands with spin–orbit coupling and without rVV10", "program": "VASP 6.6.1 and BoltzTraP2 26.3.1", "known_error": "In our only tests with gaps over 1 eV in r²SCAN, on three oxides and TiCoSb, whose gaps reach 2.2 eV, it fell short of all 14 measured coefficients, typically by a third."}, "notes": ["The bands are VASP's, with its own PAW files, since our DFT code can't give spin–orbit coupling with the PAW files that we made to hold 4f in the core. So their gap without the coupling can differ from the ground state's.", "BoltzTraP2 interpolated the bands from 298 k-points that symmetry leaves distinct, and misses further points near the edges by about 2 meV.", "Each mass is that of one parabolic band with as many holes and the same conductivity or Seebeck coefficient.", "While one sign of carrier conducts, the coefficient depends on how the relaxation time changes with energy, and not on its length. The second set of values has scattering in proportion to the density of states, which in doped crystals missed measurements by more, nearly always falling short, and sometimes had the wrong sign.", "Doping only moves the Fermi level in the static crystal's bands, which is crude at 10²¹ per cm³. Phonon drag and polarons are left out, and whether the crystal can be so doped or so heated isn't calculated.", "The remaining notes are on the crystal's structure and ground state.", "Er is calculated as trivalent, with its 4f electrons held in the core, so their moment and levels are left out. Its PAW file is pslibrary's, regenerated with an added f projector that was set by agreement with VASP.", "The gap in r²SCAN+rVV10 is usually too narrow, but the 4f levels that are left out, above all Pr's and Tb's, can really lie inside a wide gap, and make the real one narrower still."], "caution": "Some of these results are doubtful; see the notes after them.", "values": {"net_doping_per_cm3": [1e+18, 1e+19, 1e+20, 1e+21], "seebeck_coefficient_microvolt_per_K": {"300 K": [532, 334, 144, 50], "600 K": [624, 427, 236, 91], "900 K": [688, 490, 296, 130]}, "seebeck_coefficient_with_scattering_by_density_of_states_microvolt_per_K": {"300 K": [506, 307, 112, 32], "600 K": [575, 377, 183, 41], "900 K": [625, 426, 231, 62]}, "seebeck_coefficient_by_axis_microvolt_per_K": {"a": {"300 K": [542, 345, 160, 52], "600 K": [643, 446, 254, 91], "900 K": [698, 500, 305, 125]}, "b": {"300 K": [529, 331, 140, 48], "600 K": [617, 419, 228, 86], "900 K": [679, 481, 287, 123]}, "c": {"300 K": [643, 466, 314, 446], "600 K": [1098, 900, 687, 367], "900 K": [998, 799, 593, 333]}}, "conductivity_over_relaxation_time_1e18_per_ohm_m_s": {"300 K": [0.042, 0.42, 3.8, 28], "600 K": [0.034, 0.34, 3.2, 26], "900 K": [0.029, 0.29, 2.8, 23]}, "conductivity_over_relaxation_time_by_axis_1e18_per_ohm_m_s": {"a": {"300 K": [0.029, 0.28, 2.7, 27], "600 K": [0.026, 0.26, 2.6, 24], "900 K": [0.024, 0.24, 2.4, 21]}, "b": {"300 K": [0.098, 0.97, 8.8, 57], "600 K": [0.076, 0.76, 7.1, 53], "900 K": [0.062, 0.62, 6.0, 47]}, "c": {"300 K": [6.8e-06, 7e-05, 0.00084, 0.11], "600 K": [0.00017, 0.0017, 0.021, 0.98], "900 K": [0.00089, 0.0089, 0.098, 2.0]}}, "fermi_level_below_the_valence_band_top_eV": {"300 K": [-0.11, -0.05, 0.03, 0.2], "600 K": [-0.27, -0.15, -0.02, 0.19], "900 K": [-0.45, -0.27, -0.08, 0.16]}, "conductivity_mass_in_electron_masses": {"300 K": [0.67, 0.67, 0.74, 1.0], "600 K": [0.82, 0.83, 0.87, 1.1], "900 K": [0.97, 0.98, 1.0, 1.2]}, "seebeck_mass_in_electron_masses": {"300 K": [1.3, 1.3, 1.2, 1.7], "600 K": [1.4, 1.4, 1.4, 1.6], "900 K": [1.5, 1.5, 1.5, 1.7]}, "highest_power_factor_over_relaxation_time_1e10_W_per_m_K2_s": {"300 K": 8.2, "600 K": 23, "900 K": 39}, "doping_at_that_power_factor_per_cm3": {"300 K": 6e+20, "600 K": 5e+20, "900 K": 8e+20}, "seebeck_coefficient_at_that_power_factor_microvolt_per_K": {"300 K": 68, "600 K": 124, "900 K": 146}, "with_a_coefficient_of_at_least_100_microvolt_per_K": {"highest_power_factor_over_relaxation_time_1e10_W_per_m_K2_s": {"300 K": 8.1}, "doping_at_that_power_factor_per_cm3": {"300 K": 7e+19}, "seebeck_coefficient_at_that_power_factor_microvolt_per_K": {"300 K": 168}}, "gap_of_these_bands_eV": 3.23}, "structure": {"origin_choice": 2, "cell": {"a": 3.926, "b": 5.295, "c": 7.424}, "sites": [["Er", "2a", 0.25, 0.25, 0.153], ["S", "2b", 0.25, 0.75, 0.099], ["Cl", "2b", 0.25, 0.75, 0.6121]], "relaxed_in": "r²SCAN+rVV10", "starting_structure": "a calculated one from the Materials Project"}, "ground_state": {"method": "r²SCAN+rVV10", "program": "our DFT code", "energy_above_hull_meV_per_atom": 0, "magnetic_order_without_4f_moments": "none"}, "notes_on_the_results": {"notes": ["The bands have a gap of 3.23 eV, against a gap of 3.28 eV without spin–orbit coupling. The 4f electrons of Er are held in the core. That leaves out their moments, which would scatter the carriers, and their levels, which may lie in the gap and trap them.", "Within 0.3 eV of their top, the valence bands have maxima at Γ (one valley) and at Γ (one valley, 0.11 eV lower).", "The values without an axis are for grains of all orientations side by side. It can conduct under 5% as well along c as it does at best, so the coefficient there is of little use.", "The highest power factor is sought among the dopings of 10¹⁷ to 10²¹ per cm³ that give the coefficient the carriers' own sign, and leave the Fermi level within 0.5 eV of the gap. At 300 K its coefficient is under 100 μV/K in size, so the carriers' own conduction of heat would leave a poor thermoelectric."]}, "run_times": {"this_property": ["VASP, r²SCAN single point, 2 runs (6 atoms): 21 s (36 k-points, light settings) and 59 s (120 k-points) on 4 vCPUs (AMD EPYC).", "VASP, r²SCAN single point with band energies (6 atoms, 72 k-points, bands at 99 k-points): 2.4 min on 4 vCPUs (AMD EPYC).", "VASP, r²SCAN+SOC single point with band energies, 3 runs (6 atoms, 72 k-points): from 6.3 min (bands at 113 k-points) to 9.2 min (bands at 161 k-points) on 16 vCPUs, summing to 23 min.", "BoltzTraP2, band interpolation and Boltzmann transport (6 atoms, 8 bands, 298 irreducible k-points): 4 s on 4 vCPUs (AMD EPYC).", "BoltzTraP2, band interpolation and search for valleys (6 atoms, 8 bands, 298 irreducible k-points): 2 s on 4 vCPUs (AMD EPYC).", "Together these used 6.4 vCPU-hours."]}}